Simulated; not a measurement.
{"formula": "Hf2Ge", "space_group": "I4/mcm", "property": "phonon spectrum", "method": {"name": "harmonic phonons by finite displacements in r²SCAN", "program": "The DFT code for the forces and phonopy 4.13 for the interpolation, with our own scripts for the force constants and sums", "known_error": "In our tests on crystals that r²SCAN makes metals without moments, the entropy at 298 K was typically 2% from the measured one and at worst 13% too low (13 crystals), the highest optical frequency at Γ, without any longitudinal shift, typically 4% and at worst 14% (14), and the zone's boundary wasn't tested."}, "notes": ["The force constants are from frozen waves at 4 distinct wavevectors, on a superlattice that is at least 10 Å across.", "The electrons are smeared by 0.15 eV, which weakens any anomaly that comes from the Fermi surface.", "The sums over the modes are given whether or not the crystal survives to each temperature, and leave out anharmonicity, thermal expansion and the electrons' part.", "The k-points can move a metal's low modes far: in our tests a denser mesh raised one by half in one metal, and made a large imaginary one real in another.", "An instability that the Fermi surface causes between the calculated wavevectors could be missed, as could a weak one to a uniform strain.", "The Debye temperature is that of a Debye spectrum with the same mean frequency, and can lie far from the usual one, which rests on the sound waves.", "The dispersion's lines are in the reciprocal axes of the conventional cell, and run from Γ up to the wave that doubles the primitive cell. A point with * is interpolated, which is least sure for the lowest branches, and can make a real mode imaginary.", "Wavevectors q are in the reciprocal axes of the conventional cell.", "The values leave out spin–orbit coupling."], "caution": "The crystal's structure or ground state is in some doubt; see the notes after the results.", "values": {"has_imaginary_modes": false, "highest_frequency_cm-1": 249, "optical_frequencies_at_gamma_cm-1": [93, 93, 104, 104, 106, 124, 137, 145, 158, 163, 212, 212, 224, 224, 249], "frequencies_at_zone_boundary_cm-1": {"q = (1/2, 1/2, 0)": [76, 83, 89, 93, 101, 105, 112, 127, 140, 143, 143, 144, 155, 200, 202, 209, 226, 243], "q = (1/2, 0, 1/2)": [89, 89, 100, 100, 115, 115, 128, 128, 138, 138, 146, 146, 213, 213, 216, 216, 226, 226], "q = (0, 0, 1)": [98, 98, 104, 105, 105, 117, 135, 135, 138, 140, 147, 152, 152, 201, 201, 207, 207, 233]}, "dispersion_cm-1": {"(ζ, 0, 0)": {"ζ = 0": [0, 0, 0, 93, 93, 104, 104, 106, 124, 137, 145, 158, 163, 212, 212, 224, 224, 249], "ζ = 1/4*": [33, 44, 57, 94, 97, 103, 106, 107, 126, 139, 143, 155, 161, 210, 210, 222, 222, 247], "ζ = 1/2*": [64, 79, 98, 99, 102, 104, 111, 116, 133, 140, 142, 151, 157, 206, 206, 217, 217, 242], "ζ = 3/4*": [88, 98, 99, 103, 108, 112, 127, 132, 138, 141, 141, 151, 154, 202, 202, 210, 210, 236], "ζ = 1": [98, 98, 104, 105, 105, 117, 135, 135, 138, 140, 147, 152, 152, 201, 201, 207, 207, 233]}, "(ζ, ζ, 0)": {"ζ = 0": [0, 0, 0, 93, 93, 104, 104, 106, 124, 137, 145, 158, 163, 212, 212, 224, 224, 249], "ζ = 1/8*": [24, 31, 40, 94, 95, 103, 105, 108, 125, 138, 144, 156, 162, 210, 211, 222, 224, 248], "ζ = 1/4*": [47, 58, 75, 95, 98, 100, 101, 119, 127, 140, 143, 152, 160, 206, 210, 215, 225, 246], "ζ = 3/8*": [65, 76, 94, 96, 98, 102, 103, 127, 132, 142, 143, 147, 156, 202, 207, 209, 226, 244], "ζ = 1/2": [76, 83, 89, 93, 101, 105, 112, 127, 140, 143, 143, 144, 155, 200, 202, 209, 226, 243]}, "(0, 0, ζ)": {"ζ = 0": [0, 0, 0, 93, 93, 104, 104, 106, 124, 137, 145, 158, 163, 212, 212, 224, 224, 249], "ζ = 1/4*": [49, 49, 69, 102, 102, 106, 106, 117, 128, 141, 146, 155, 185, 213, 213, 224, 224, 246], "ζ = 1/2*": [88, 88, 102, 102, 106, 120, 120, 127, 134, 145, 148, 149, 210, 210, 218, 223, 223, 228], "ζ = 3/4*": [98, 98, 110, 112, 112, 124, 125, 125, 138, 141, 142, 152, 187, 203, 203, 214, 214, 232], "ζ = 1": [98, 98, 104, 105, 105, 117, 135, 135, 138, 140, 147, 152, 152, 201, 201, 207, 207, 233]}}, "density_of_states": {"bin_width_cm-1": 20, "percent_of_modes": [0, 0, 1, 3, 11, 21, 16, 14, 2, 1, 19, 8, 2]}, "mean_frequency_cm-1": 148, "mean_frequency_by_element_cm-1": {"Hf": 123, "Ge": 198}, "debye_temperature_of_the_mean_frequency_K": 284, "widest_gap_cm-1": 0, "zero_point_energy_meV_per_atom": 27.5, "vibrational_free_energy_meV_per_atom": {"50 K": 27, "100 K": 23, "200 K": 3, "298 K": -29, "600 K": -170, "1000 K": -416}, "vibrational_entropy_J_per_K_mol_atoms": {"50 K": 3.3, "100 K": 12.2, "200 K": 26.2, "298 K": 35.5, "600 K": 52.5, "1000 K": 65.2}, "isochoric_heat_capacity_J_per_K_mol_atoms": {"50 K": 8.0, "100 K": 17.2, "200 K": 22.5, "298 K": 23.8, "600 K": 24.7, "1000 K": 24.8}, "isochoric_specific_heat_at_298_K_J_per_g_K": 0.166, "mean_on_site_force_constant_N_per_m": {"Hf": 171, "Ge": 175}, "rms_displacement_along_one_axis_at_298_K_Å": {"Hf": 0.06, "Ge": 0.062}, "rms_displacement_along_one_axis_at_0_K_Å": {"Hf": 0.029, "Ge": 0.036}, "rms_displacement_by_axis_at_298_K_Å": {"Hf": {"c": 0.062, "perpendicular to c": 0.059}, "Ge": {"c": 0.059, "perpendicular to c": 0.063}}}, "structure": {"cell": {"a": 6.606, "c": 5.278}, "sites": [["Hf", "8h", 0.1552, 0.6552, 0], ["Ge", "4a", 0, 0, 0.25]], "relaxed_in": "r²SCAN", "starting_structure": "a calculated one from the Materials Project"}, "ground_state": {"method": "r²SCAN", "program": "dft", "energy_above_hull_meV_per_atom": 0, "magnetic_order": "none"}, "notes_on_the_results": {"notes": ["The zone's boundary is listed only where a wave doubles the cell. The softest mode there has 72% of its kinetic energy on Hf and 28% on Ge, and moves the atoms mostly perpendicular to c.", "The spectrum has no gap wider than 6 cm⁻¹.", "The remaining notes are on the crystal's structure and ground state.", "Learned potentials relaxed some other structures of this formula and put them higher, and DFT didn't calculate them, so one may still be lower."]}, "run_times": {"this_property": ["r²SCAN single point (6 atoms, 768 k-points): 10 s on 4 vCPUs (AMD EPYC).", "r²SCAN single point, 14 runs: from 30 s (6 atoms, 768 k-points) to 2.1 min (12 atoms, 384 k-points) on 16 vCPUs, summing to 15 min.", "phonopy, phonon spectrum and thermal properties from given force constants (6 atoms): 2 s on 4 vCPUs (AMD EPYC).", "phonopy, phonon density of states from given force constants (6 atoms): 1 s on 4 vCPUs (AMD EPYC).", "phonopy, phonon dispersion from given force constants (6 atoms): 1 s on 4 vCPUs (AMD EPYC).", "Together these used 3.9 vCPU-hours."]}}